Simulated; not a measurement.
{"formula": "KPr2TaO6", "space_group": "C2/m", "property": "relaxed structure and formation energy", "method": {"name": "r²SCAN", "program": "our DFT code", "known_error": "On compounds of trivalent lanthanides with 4f in the core in our tests, it missed measured volumes by 1.5% and five formation enthalpies by 0.1 eV per atom on average. Its competing phases and elements may have used any of our builds. Put on one zero, their energies agreed within 0.13 meV per atom in nine of ten, but about one magnetic run in fifty ended in another state."}, "notes": ["A learned potential took the relaxation's first steps, and DFT finished it. No distortion of lower symmetry was looked for, except any that an order of spins or orbitals brings, so the crystal may be unstable against one.", "The values with spin–orbit coupling rest on a further run, with no atom moved. All the others leave it out. In our tests on six compounds, our DFT code and VASP differed by 0.01 eV per atom on average in the coupling's effect on the formation energy.", "The hull is built from a list of measured and predicted phases of these elements, in the same method. Most of those were relaxed by a learned potential and then loosely by DFT, which in a few left the potential's cell as it was.", "A label such as Pr1 counts that element's sites, in the structure's order.", "The formation energy is relative to bcc K, double hcp Pr, bcc Ta and O₂ molecules.", "Our list of phases has no other structure of this formula, so none was compared.", "Pr is calculated as trivalent, with its 4f electrons held in the core, so their moment and levels are left out. Its PAW file is pslibrary's, regenerated with an added f projector that was set by agreement with VASP.", "Holding 4f in the core leaves false steps in formation energy from one lanthanide to the next. In our tests against measurement, and relative to La₂O₃, the sesquioxides in plain r²SCAN are bound too weakly by 0.4 eV for each Pr, 0.25 for Nd and 0.1 for Sm, and too strongly by up to 0.1 for Tb to Er and 0.2 for Tm. Gd's and Lu's, with 4f in the valence, are 0.15 and 0.2 too weak on that scale. The steps are smaller in alloys. The energy above the hull mostly cancels these steps. A frozen 4f shell overstates the lanthanides' contraction. In our r²SCAN tests against measured cells, insulators' volumes were typically 2% too large with Pr or Nd and 1 to 2% too small with Dy to Tm, against 0.5% too large with Y, La or Lu. Pr's filled 4f level can really lie above the anions' bands, and narrow the gap greatly. Pr₂O₃'s measured optical gap is 3.9 eV (quoted by Boust et al., arXiv:2110.00400), while in our test HSE06 gave 5.3 with Pr's 4f shell frozen.", "The gap in r²SCAN is usually too narrow, unless a real 4f level lies inside it.", "Its values with spin–orbit coupling are our DFT code's without it, plus the changes that VASP finds in r²SCAN, since our DFT code can't add it with our PAW files that hold 4f electrons in the core."], "values": {"formation_energy_eV_per_atom": -3.279, "energy_above_hull_meV_per_atom": 0, "band_gap_eV": 4.11, "gap_is_direct": false, "least_direct_gap_eV": 4.21, "density_g_per_cm3": 6.42, "volume_Å3_per_atom": 15.48, "magnetic_order_without_4f_moments": "none", "formation_energy_with_spin_orbit_eV_per_atom": -3.268, "band_gap_with_spin_orbit_eV": 4.1, "least_direct_gap_with_spin_orbit_eV": 4.21, "dimensions_of_bonding": 3, "is_polar": false, "nearest_neighbours_Å": {"Ta–O": 1.84, "Pr–O": 2.35, "K–O": 2.61}, "neighbours": {"K": "7 O at 2.61 to 2.98 Å [2 more O at 3.51 Å]", "Pr1": "8 O at 2.40 to 2.61 Å [PrO₈ cube]", "Pr2": "7 O at 2.35 to 2.53 Å", "Ta": "5 O (1 at 1.84, 2 at 1.94 and 2 at 2.00 Å) [TaO₅ square pyramid]", "O1": "4 Pr (2 at 2.35 and 2 at 2.40 Å)", "O2": "1 Ta at 1.84 Å, 1 Pr at 2.53 Å and 3 K (1 at 2.61 and 2 at 2.98 Å)", "O3": "1 Ta at 1.94 Å, 2 Pr at 2.48 and 2.49 Å and 2 K at 2.74 and 2.82 Å", "O4": "1 Ta at 2.00 Å and 3 Pr (1 at 2.52, 1 at 2.56 and 1 at 2.61 Å)"}, "shortest_distances_of_other_pairs_Å": {"K–K": 3.03, "K–Ta": 3.44, "Pr–Ta": 3.46, "Pr–Pr": 3.71, "K–Pr": 3.71}, "lowest_mixture_of_other_formulas": [{"formula": "Pr3TaO7", "space_group": "Cmcm", "share_of_atoms": 0.733, "formation_energy_eV_per_atom": -3.543, "structure_is_from": "the Materials Project"}, {"formula": "K3TaO4", "space_group": "P-1", "share_of_atoms": 0.267, "formation_energy_eV_per_atom": -2.459, "structure_is_by_analogy": true}], "energy_above_that_mixture_meV_per_atom": -25}, "structure": {"cell": {"a": 12.69, "b": 5.763, "c": 8.805, "beta": 105.98}, "sites": [["K", "4i", 0.1147, 0, 0.4798], ["Pr", "4i", 0.1292, 0, 0.928], ["Pr", "4i", 0.4106, 0, 0.7939], ["Ta", "4i", 0.3411, 0, 0.2976], ["O", "4g", 0, 0.2509, 0], ["O", "4i", 0.3238, 0, 0.4982], ["O", "8j", 0.0489, 0.2689, 0.7057], ["O", "8j", 0.2367, 0.2313, 0.1695]], "relaxed_in": "r²SCAN", "before_relaxation": {"source": "a guess, made by putting other elements into another crystal's structure, and relaxing or resizing it with learned potentials", "space_group": "C2/m", "cell": {"a": 12.672, "b": 5.758, "c": 8.81, "beta": 105.87}, "sites": [["K", "4i", 0.1152, 0, 0.4795], ["Pr", "4i", 0.1292, 0, 0.9289], ["Pr", "4i", 0.4119, 0, 0.796], ["Ta", "4i", 0.3407, 0, 0.2959], ["O", "4g", 0, 0.2512, 0], ["O", "4i", 0.325, 0, 0.4979], ["O", "8j", 0.0492, 0.2689, 0.7088], ["O", "8j", 0.236, 0.2322, 0.1686]]}}, "notes_on_the_results": {"notes": ["Through its 8 O, Pr1 shares edges with 8 Pr and 3 Ta. Through its 7 O, Pr2 shares edges with 6 Pr and 1 Ta, and corners with 3 Ta. Through its 5 O, Ta shares edges with 4 Pr, and corners with 3 Pr. That count leaves out K.", "The relaxed crystal is itself among the listed phases, one built by analogy with a form of KNd₂NbO₆.", "No moments survive from a start with parallel spins.", "The band gap is indirect, from Γ to the zone-boundary point k = (1, 0, −0.5). The least direct gap lies at the zone-boundary point k = (1, 0, −0.5). Here k is in the reciprocal axes of the conventional cell.", "In VASP's r²SCAN, the gap with spin–orbit coupling is 4.12 eV, against 4.13 eV without it."]}, "run_times": {"relaxation_and_ground_state": ["The learned potential PET-OMat, first guess at the structure, which DFT may not use (20 atoms): 7 s on 4 vCPUs (Intel Xeon).", "Our DFT code, r²SCAN single point (20 atoms, 30 k-points, spin-polarised): 35 s on 4 vCPUs (Intel Xeon).", "Our DFT code, r²SCAN single point (20 atoms, 162 k-points): 7 s on 16 vCPUs (AMD EPYC).", "Our DFT code, r²SCAN relaxation (20 atoms, 30 k-points, 6 steps): 9 s on 16 vCPUs (Intel Xeon).", "Our DFT code, r²SCAN single point with band energies (20 atoms, 30 k-points, bands at 77 k-points): 11 s on 16 vCPUs (Intel Xeon).", "Our DFT code, r²SCAN single point with band energies (20 atoms, 30 k-points, bands at 22 k-points): 25 s on 4 vCPUs (Intel Xeon)."]}}